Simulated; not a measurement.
{"material": "amorphous SiO₂/largely crystalline HfO₂ with an oxide layer of 50% Pm and 50% Zr, at 3.6×10¹⁴ cations/cm²", "family": "thinner and thicker dipole layers between amorphous silica and largely crystalline hafnia", "design": {"dopant": "Pm", "codopant": "Zr", "share": 50, "cations": 4}, "added_cations_1e14_per_cm2": {"Pm": 1.81, "Zr": 1.81}, "method": "Learned potentials made this structure. NEP89 quenched the two films, and PET-MAD relaxed them, and then, with every mass set to 25 u, melted the middle of the stack at 5000 K, held it at 3200 K for 4.5 ps, cooled it to 1400 K in 9 ps and then to 100 K, and relaxed it. r²SCAN in our DFT code at 500 eV (PAW, Γ point, dipole correction) then relaxed it for up to 12 steps, towards 0.12 eV/Å. Atoms tagged 0 stayed where the potentials put them, and those tagged 2 moved as one body. The undoped stacks' and crystalline oxides' values were calculated beforehand in our DFT code, with the same PAW files. A threshold shift is the vacuum step of a blank, which is the same stack with a layer of HfO₂, less this stack's. The learned potential is poor for open 4f shells, so it melted La in place of Pm, and only the DFT relaxation tells the two apart. There Pm is trivalent, with its 4f electrons held in the core, so their levels are left out of the gap. The blank's layer has as many cations as this one. What HSE06 adds to the blank is taken from a blank with eight. No cell was tested for whether bonds still join the silica to the hafnia.", "check_against_measurements": "At this dose the method failed its check. With La, Al and Y, mean shifts from the blank were 0.165 V off, where predicting no shift gives 0.166, though the three came out in the measured order. From the stack with no layer, which wasn't the check's zero, they were 0.05 V off. The measured values were interpolated or scaled from other doses, and the other elements and quantities are unchecked at this one. No measured shift was compared for Pm. No measured shift was compared for Zr.", "limits": "There is no silicon channel, gate metal or fixed charge, and the layer was put at the interface by hand. The potentials have no explicit long-range electrostatics. PET-MAD's energies favour large dipoles more than r²SCAN's do, so it probably exaggerates differences between layers. The slab's free faces can set its gap. The melt's height is fixed by an assumed volume for each oxide, which the added thickness mostly repeats.", "note": "This is one small glass. Its step scatters from glass to glass by 0.6 to 1.2 V, depending on the layer, so only the mean of many is a prediction. A state's shares are as our DFT code divides it among the atoms, and another division would give other shares.", "caution": "Some of these results are doubtful; see the notes after them.", "zero_of_the_shifts": "The blank only adds HfO₂ to HfO₂, which should shift nothing, yet its vacuum step lies 0.21 ± 0.05 V from that of the stack with no layer, for an unknown cause. So the zero of these shifts is unsure by about that much, and those from the blank were mostly more negative than the measured ones.", "threshold_shift_of_all_cells_V": {"mean": -0.258, "standard_error": 0.069, "cells": 127, "mean_from_the_stack_with_no_layer": -0.045}, "r2SCAN": {"vacuum_step_hafnia_less_silica_eV": -0.386, "slab_gap_eV": 4.285, "highest_filled_state_shares": {"O": 0.94, "Si": 0.0, "Hf": 0.04, "Pm": 0.01, "Zr": 0.0}, "lowest_empty_state_shares": {"O": 0.38, "Si": 0.02, "Hf": 0.14, "Pm": 0.13, "Zr": 0.32}, "threshold_shift_V": -0.863, "largest_force_left_eV_per_angstrom": 0.073, "dopants": {"Pm": {"effective_coordination_number": 6.02, "oxygen_bond_angstrom": 2.377, "share_of_its_oxygens_on_Si": 0.33, "share_of_its_oxygens_on_Hf": 0.75}, "Zr": {"effective_coordination_number": 5.07, "oxygen_bond_angstrom": 2.056, "share_of_its_oxygens_on_Si": 0.09, "share_of_its_oxygens_on_Hf": 0.91}}, "Si_O_Si_bridges": 45, "oxygens_on_one_Si": 6, "O_O_bonds": 0}, "structure_from_the_learned_potentials": {"cell_angstrom": [10.5, 10.5, 28.0], "elements": "O O O O O O O O O O Si O O Si O Si O Si Si Si O O Si O Si Si O O O O O O O O O Si Si Si Si O O O O Si Si Si Si O O O O O O Si O Si Si Si O Si Si O O O Si O O O O O O O Hf O O Hf O O O Hf Hf O Hf O Hf Hf Hf Hf O Hf O O Hf O O O Hf Hf Hf O O O O O O O O O O O O Hf Hf O Hf Hf O O O Hf O O Hf O O O O O Hf O O O O O O Hf O O Hf O O O O Hf Pm Pm O Zr O O O O O Zr O", "tags": "00000010100110011001011100111000000101111111001101010010101110101011111111121122221111221121212211222221111222121122121111112121212212212211222211111111111", "positions_angstrom": [[5.554, 1.892, 6.28], [6.562, 4.452, 5.772], [10.26, 9.547, 7.717], [0.335, 1.472, 8.836], [4.855, 10.169, 7.644], [3.696, 0.195, 5.304], [10.28, 5.846, 13.49], [0.95, 10.071, 5.39], [1.547, 8.836, 12.513], [6.982, 8.707, 7.745], [5.445, 3.518, 6.574], [8.264, 9.869, 14.883], [6.465, 1.607, 10.248], [2.313, 3.588, 6.208], [0.058, 5.784, 7.983], [3.661, 6.955, 9.736], [2.486, 5.327, 12.469], [0.138, 5.9, 6.368], [1.889, 1.726, 8.44], [4.672, 7.509, 12.572], [4.656, 7.613, 8.549], [2.063, 6.983, 9.319], [2.268, 8.713, 13.97], [7.95, 3.678, 9.628], [2.177, 0.62, 5.764], [10.296, 10.442, 9.046], [6.471, 3.714, 11.839], [1.982, 0.901, 11.977], [8.647, 2.147, 11.596], [8.821, 9.131, 5.686], [3.919, 3.954, 6.116], [5.776, 3.847, 8.164], [0.394, 7.495, 6.018], [2.238, 0.575, 7.372], [6.264, 9.827, 5.504], [5.967, 0.258, 10.992], [7.304, 8.705, 6.132], [3.246, 1.546, 11.176], [0.807, 5.895, 9.465], [9.182, 8.019, 12.28], [8.893, 0.08, 9.854], [6.463, 5.725, 10.163], [3.975, 7.772, 11.125], [2.785, 4.587, 11.091], [7.601, 5.665, 6.214], [6.919, 4.729, 8.968], [8.783, 0.555, 11.407], [3.53, 7.607, 13.777], [7.612, 5.646, 7.836], [3.88, 5.383, 10.143], [9.173, 5.46, 5.767], [7.331, 10.424, 11.947], [2.057, 3.175, 7.755], [10.387, 9.056, 6.174], [0.834, 9.781, 10.14], [5.102, 0.3, 6.16], [6.592, 5.337, 11.745], [5.566, 8.991, 8.51], [1.472, 4.522, 10.089], [0.992, 10.108, 11.72], [7.377, 2.805, 10.851], [7.103, 7.134, 5.677], [8.029, 7.296, 14.811], [1.957, 2.213, 5.341], [9.548, 6.461, 12.12], [1.336, 4.87, 5.858], [5.832, 9.513, 10.007], [8.09, 5.693, 12.217], [3.36, 3.109, 11.523], [10.239, 6.293, 10.648], [2.969, 1.455, 9.602], [5.79, 8.582, 12.969], [8.09, 2.981, 17.236], [10.033, 0.081, 12.286], [8.382, 6.961, 19.154], [1.274, 7.252, 21.164], [3.22, 4.12, 17.356], [6.454, 9.629, 16.791], [8.273, 5.887, 22.64], [10.024, 4.587, 22.269], [4.776, 2.003, 21.167], [4.776, 5.884, 22.636], [10.043, 5.825, 18.536], [10.178, 9.718, 16.822], [1.25, 3.117, 17.296], [8.288, 8.755, 16.586], [6.522, 9.836, 22.266], [6.526, 4.591, 22.267], [2.824, 1.549, 16.915], [6.517, 0.263, 18.513], [6.522, 8.363, 20.874], [1.303, 1.783, 18.973], [1.273, 2.001, 21.168], [1.246, 7.082, 18.944], [1.272, 8.692, 22.689], [8.272, 0.634, 22.644], [2.89, 1.567, 14.921], [10.008, 0.456, 18.506], [10.022, 9.838, 22.267], [3.025, 3.113, 20.883], [10.024, 3.113, 20.881], [8.271, 8.693, 22.686], [4.777, 3.444, 22.693], [2.844, 9.44, 16.989], [1.184, 9.731, 18.842], [4.752, 6.588, 18.887], [8.184, 4.094, 15.545], [4.77, 0.634, 22.639], [10.024, 8.363, 20.877], [3.024, 8.364, 20.877], [6.575, 1.679, 17.014], [8.273, 7.251, 21.162], [2.851, 5.703, 18.551], [2.706, 6.734, 16.851], [4.773, 7.252, 21.162], [3.025, 4.587, 22.269], [9.96, 2.087, 17.117], [1.274, 5.883, 22.637], [8.304, 9.746, 18.498], [6.75, 5.848, 18.56], [1.652, 3.075, 15.117], [6.141, 4.189, 17.569], [1.176, 8.38, 17.185], [1.318, 7.988, 15.035], [8.274, 3.444, 22.694], [8.233, 1.75, 19.035], [10.021, 5.835, 20.682], [6.869, 7.064, 17.056], [8.274, 2.001, 21.169], [4.675, 1.778, 18.93], [1.273, 3.441, 22.696], [3.016, 0.586, 20.682], [1.14, 4.497, 18.815], [3.024, 5.836, 20.683], [10.019, 0.585, 20.684], [2.97, 0.237, 18.589], [4.773, 8.692, 22.69], [6.521, 0.586, 20.683], [7.747, 8.726, 13.465], [4.75, 9.7, 18.765], [1.271, 0.633, 22.641], [6.525, 5.836, 20.679], [6.526, 3.114, 20.88], [3.022, 9.839, 22.267], [2.066, 5.465, 14.664], [4.774, 8.167, 16.857], [8.498, 4.543, 18.424], [9.197, 5.704, 15.288], [9.77, 7.125, 16.897], [5.427, 6.048, 12.61], [4.551, 0.68, 11.662], [2.85, 10.153, 14.354], [0.244, 4.866, 16.465], [4.808, 2.791, 17.127], [4.556, 2.454, 15.116]]}, "structure_after_r2SCAN": {"cell_angstrom": [10.5, 10.5, 28.0], "elements": "O O O O O O O O O O Si O O Si O Si O Si Si Si O O Si O Si Si O O O O O O O O O Si Si Si Si O O O O Si Si Si Si O O O O O O Si O Si Si Si O Si Si O O O Si O O O O O O O Hf O O Hf O O O Hf Hf O Hf O Hf Hf Hf Hf O Hf O O Hf O O O Hf Hf Hf O O O O O O O O O O O O Hf Hf O Hf Hf O O O Hf O O Hf O O O O O Hf O O O O O O Hf O O Hf O O O O Hf Pm Pm O Zr O O O O O Zr O", "tags": "00000010100110011001011100111000000101111111001101010010101110101011111111121122221111221121212211222221111222121122121111112121212212212211222211111111111", "positions_angstrom": [[5.554, 1.892, 6.28], [6.562, 4.452, 5.772], [10.26, 9.547, 7.717], [0.335, 1.472, 8.836], [4.855, 10.169, 7.644], [3.696, 0.195, 5.304], [10.228, 5.844, 13.369], [0.95, 10.071, 5.39], [1.545, 8.799, 12.395], [6.982, 8.707, 7.745], [5.445, 3.518, 6.574], [8.077, 9.804, 14.757], [6.46, 1.617, 10.232], [2.313, 3.588, 6.208], [0.058, 5.784, 7.983], [3.64, 6.942, 9.703], [2.486, 5.337, 12.438], [0.138, 5.9, 6.368], [1.889, 1.726, 8.44], [4.586, 7.504, 12.539], [4.656, 7.613, 8.549], [2.053, 6.975, 9.264], [2.179, 8.649, 13.892], [7.951, 3.686, 9.633], [2.177, 0.62, 5.764], [10.296, 10.442, 9.046], [6.449, 3.726, 11.823], [1.995, 0.926, 11.999], [8.635, 2.155, 11.597], [8.821, 9.131, 5.686], [3.919, 3.954, 6.116], [5.776, 3.847, 8.164], [0.394, 7.495, 6.018], [2.238, 0.575, 7.372], [6.264, 9.827, 5.504], [5.969, 0.267, 10.983], [7.304, 8.705, 6.132], [3.259, 1.558, 11.157], [0.806, 5.894, 9.448], [9.136, 8.057, 12.167], [8.899, 0.081, 9.854], [6.428, 5.73, 10.136], [3.898, 7.757, 11.09], [2.772, 4.596, 11.072], [7.601, 5.665, 6.214], [6.919, 4.729, 8.968], [8.788, 0.566, 11.407], [3.462, 7.569, 13.761], [7.612, 5.646, 7.836], [3.862, 5.37, 10.097], [9.173, 5.46, 5.767], [7.33, 10.441, 11.92], [2.057, 3.175, 7.755], [10.387, 9.056, 6.174], [0.869, 9.81, 10.109], [5.102, 0.3, 6.16], [6.548, 5.347, 11.718], [5.566, 8.991, 8.51], [1.456, 4.52, 10.073], [1.004, 10.116, 11.689], [7.366, 2.812, 10.854], [7.103, 7.134, 5.677], [7.82, 7.21, 14.604], [1.957, 2.213, 5.341], [9.504, 6.502, 12.031], [1.336, 4.87, 5.858], [5.831, 9.522, 9.998], [8.051, 5.719, 12.16], [3.355, 3.116, 11.487], [10.214, 6.313, 10.581], [2.962, 1.434, 9.595], [5.66, 8.645, 12.848], [7.831, 2.885, 16.929], [10.061, 0.114, 12.265], [8.127, 6.881, 18.857], [1.017, 7.176, 20.88], [2.978, 4.042, 17.066], [6.18, 9.522, 16.572], [8.017, 5.811, 22.355], [9.767, 4.511, 21.984], [4.519, 1.927, 20.882], [4.519, 5.808, 22.352], [9.798, 5.732, 18.27], [9.925, 9.621, 16.614], [1.007, 3.035, 16.998], [8.015, 8.645, 16.427], [6.265, 9.76, 21.982], [6.27, 4.515, 21.982], [2.575, 1.476, 16.573], [6.245, 0.206, 18.236], [6.266, 8.288, 20.59], [1.067, 1.706, 18.674], [1.016, 1.926, 20.884], [1.005, 6.988, 18.667], [1.016, 8.616, 22.405], [8.015, 0.558, 22.359], [2.641, 1.575, 14.564], [9.759, 0.392, 18.239], [9.765, 9.762, 21.982], [2.768, 3.037, 20.598], [9.767, 3.038, 20.596], [8.014, 8.617, 22.402], [4.52, 3.368, 22.409], [2.606, 9.335, 16.782], [0.933, 9.664, 18.606], [4.5, 6.517, 18.62], [7.976, 3.982, 15.238], [4.514, 0.558, 22.354], [9.767, 8.287, 20.592], [2.767, 8.289, 20.592], [6.312, 1.588, 16.691], [8.016, 7.176, 20.877], [2.601, 5.593, 18.285], [2.514, 6.637, 16.596], [4.516, 7.176, 20.878], [2.768, 4.511, 21.984], [9.716, 2.012, 16.832], [1.018, 5.807, 22.353], [8.039, 9.693, 18.27], [6.503, 5.741, 18.281], [1.421, 3.09, 14.838], [5.886, 4.083, 17.295], [0.924, 8.311, 16.968], [1.127, 7.908, 14.84], [8.018, 3.368, 22.409], [7.965, 1.696, 18.739], [9.764, 5.759, 20.397], [6.576, 6.956, 16.786], [8.017, 1.925, 20.884], [4.421, 1.696, 18.626], [1.016, 3.365, 22.412], [2.759, 0.51, 20.398], [0.894, 4.399, 18.538], [2.767, 5.76, 20.398], [9.763, 0.509, 20.399], [2.708, 0.184, 18.304], [4.516, 8.616, 22.406], [6.264, 0.51, 20.398], [7.62, 8.68, 13.329], [4.491, 9.623, 18.548], [1.014, 0.557, 22.356], [6.269, 5.76, 20.395], [6.27, 3.038, 20.595], [2.765, 9.763, 21.983], [1.828, 5.458, 14.57], [4.51, 8.085, 16.809], [8.254, 4.475, 18.077], [8.975, 5.607, 15.052], [9.529, 7.035, 16.648], [5.396, 6.075, 12.575], [4.549, 0.688, 11.64], [2.709, 10.097, 14.282], [0.038, 4.818, 16.206], [4.555, 2.701, 16.808], [4.304, 2.443, 14.793]]}, "notes_on_the_results": {"known_limit": "Where our DFT code holds a lanthanide's 4f shell in the core, it uses pslibrary's PAW files with an added f projector. That projector was set by agreement with VASP, so a repeat in VASP isn't wholly independent. "}, "run_times": ["melt and quench of 2 cells with the learned potential PET-MAD, 64 runs (155 atoms): 2,363 to 4,359 s each on 4 vCPUs (AMD EPYC, Intel Xeon).", "r²SCAN relaxation in our DFT code, 127 runs (155 atoms): 109 to 729 s each on 16 vCPUs (AMD EPYC, Intel Xeon).", "HSE06 single point in our DFT code, 4 runs (155 atoms): 402 to 594 s each on 16 vCPUs (AMD EPYC)."]}